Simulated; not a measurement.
{"formula": "Eu2SnO4", "space_group": "Pbam", "property": "magnetic ground state among collinear orders", "method": {"name": "r²SCAN", "program": "dft", "known_error": "On compounds whose moments are Eu's in our tests, it told rightly whether a magnet has a net moment or is an antiferromagnet in 40 of 65, gave a net moment to 25 of the 51 antiferromagnets, and gave moments to all 6 that have no magnetic order. Its competing phases and elements may have used any of our builds. Put on one zero, their energies agreed within 0.13 meV per atom in nine of ten, but about one magnetic run in fifty ended in another state."}, "notes": ["The moments are spins alone, and a site's is that within a sphere whose radius is about 0.4 of its atom's shortest bond.", "A label such as O2 counts that element's sites, in the structure's order.", "The values with spin–orbit coupling rest on a further run, with no atom moved and the spins started along c. All the others leave it out.", "The polarisation is averaged over about 0.1 eV.", "Eu's filled 4f levels lie too high, and can add states of one spin at the Fermi level, so the polarisation may be far too large.", "r²SCAN puts Eu's filled 4f levels too high, which narrows the gap of a compound of divalent Eu or closes it, and its volume can be 5% too small.", "Without a U, r²SCAN can turn an insulating oxide or halide with moments into a metal.", "r²SCAN can choose the wrong magnetic order in a metal."], "caution": "Some of these results are doubtful; see the notes after them.", "values": {"magnetic_order": "ferromagnetic", "kind_of_order_is_decided_in_this_method": true, "net_moment_μB_per_formula_unit": 13.86, "magnetisation_T": 1.59, "site_moments_μB": {"Eu": 6.62, "O2": -0.04}, "spin_polarisation_at_fermi_level_percent": 92, "with_spin_orbit": {"sizes_of_spin_moments_μB": {"Eu": 6.59}, "net_spin_moment_μB_per_formula_unit": 13.8}, "without_it_on_the_same_k_points": {"sizes_of_spin_moments_μB": {"Eu": 6.62}, "net_spin_moment_μB_per_formula_unit": 13.86}, "list_of_orders": [{"order": "parallel spins", "energy_meV_per_magnetic_atom": 0}, {"order": "spins opposed in none of the Eu–Eu pairs at 3.36 Å, none at 3.37 Å, all at 3.62 Å, none at 4.76 Å and all at 5.46 Å", "energy_meV_per_magnetic_atom": 5.3}, {"order": "spins opposed in half of the Eu–Eu pairs at 3.36 Å, none at 3.37 Å, none at 3.62 Å, half at 4.76 Å and half at 5.46 Å", "energy_meV_per_magnetic_atom": 8.9}, {"order": "spins opposed in none of the Eu–Eu pairs at 3.36 Å, half at 3.37 Å, none at 3.62 Å, half at 4.76 Å and none at 5.46 Å", "energy_meV_per_magnetic_atom": 10.0}, {"order": "spins opposed in all of the Eu–Eu pairs at 3.36 Å, none at 3.37 Å, none at 3.62 Å, all at 4.76 Å and all at 5.46 Å", "energy_meV_per_magnetic_atom": 18.3}]}, "structure": {"cell": {"a": 6.042, "b": 9.982, "c": 3.375}, "sites": [["Eu", "4g", 0.0671, 0.3232, 0], ["Sn", "2b", 0, 0, 0.5], ["O", "4g", 0.2132, 0.05, 0], ["O", "4h", 0.1314, 0.8106, 0.5]], "relaxed_in": "r²SCAN", "starting_structure": "a calculated one from the Open Quantum Materials Database"}, "ground_state": {"method": "r²SCAN", "program": "dft", "energy_above_hull_meV_per_atom": 122}, "notes_on_the_results": {"notes": ["By their coarse meshes of k-points, the list's energies can be several meV off.", "Learned potentials relaxed some other structures of this formula and put them higher, and DFT didn't calculate them, so one may still be lower.", "Going by its formulas, the lowest mixture of competing phases holds more trivalent Eu than the crystal does. r²SCAN binds that ion too weakly, and so puts the crystal too low against that mixture.", "The pairs that O bridges at over 140° are Eu–O–Eu at 4.76 Å (148°) and 5.46 Å (168°).", "This is the lowest state found from 13 collinear starts. The list's distances and energies, per Eu, are from rougher runs with fewer k-points, on the structure relaxed from parallel spins. With the two compared states relaxed and with the full k-points, the best other state lies 4.4 meV per Eu higher. The list leaves out further states, from +16.4 up.", "Spin–orbit coupling takes the ground state's density of states at the Fermi level from 0.53 to 0.01 per eV per atom. So large a change may come from a sharp peak, and is then unreliable."]}}